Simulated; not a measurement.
{"formula": "TaP2", "space_group": "C2/m", "property": "optical response and colour of a metal", "method": {"name": "r²SCAN", "program": "dft", "known_error": "In our tests on 21 metals, its reflectance near 633 nm missed the measured one by 4 percentage points in the median, but by 19 to 28 in copper, TiN and AuAl₂, and in an earlier test by 38 in VN."}, "notes": ["The spectrum is that of independent particles, without local fields or spin–orbit coupling. The free electrons' damping isn't calculated, but taken as 0.1 eV. The transitions between bands are smeared by 0.1 eV, and their lifetimes, which would smooth peaks and dips, are left out.", "A reflectance is a flat surface's at normal incidence, and the colour is that of its mirror reflection in daylight. They and ε are means over polarisations. The film is free-standing and has that mean ε, and the sunlight is AM1.5G. The sphere is far smaller than the wavelength, and a value for a range is a mean over photon energy."], "structure": {"cell": {"a": 8.86, "b": 3.292, "c": 7.521, "beta": 119.3}, "sites": [["Ta", "4i", 0.1601, 0, 0.2004], ["P", "4i", 0.133, 0, 0.5256], ["P", "4i", 0.4038, 0, 0.1001]], "relaxed_in": "r²SCAN", "starting_structure": "a calculated one, made by putting other elements into a structure from the Materials Project or the Crystallography Open Database and relaxing it with the learned potential PET-OMat"}, "values": {"unscreened_plasma_energy_of_free_electrons_eV": null, "polarisation_of_plasmon_and_onset": "none, as they are those of the mean ε", "lowest_plasmon_eV": null, "interband_onset_eV": null, "reflectance_percent": {"450 nm": 45, "550 nm": 47, "633 nm": 46, "650 nm": 45}, "permittivity_at_633_nm": {"ε1": 20, "ε2": 14}, "interband_ε2": {"0.5 eV": 15, "0.75 eV": 14, "1 eV": 14, "1.25 eV": 12, "1.5 eV": 12, "2 eV": 14, "3 eV": 16, "5 eV": 19}, "colour_CIELAB": {"L*": 74, "a*": -1, "b*": 2, "C*": 2}, "sunlight_absorbed_by_an_opaque_piece_percent": 55, "daylight_through_a_10_nm_film_percent": 24, "width_of_hyperbolic_range_eV": 0.0, "absorption_of_a_small_sphere_in_water_um2_per_um3": {"400 to 700 nm": 7.1, "700 to 1350 nm": 2.7}, "mean_interband_ε2_from_800_to_2500_nm": 13}, "ground_state": {"method": "r²SCAN", "program": "dft", "energy_above_hull_meV_per_atom": 0, "magnetic_order": "none"}, "notes_on_the_results": {"notes": ["In this method it is a semimetal, whose few free carriers depend on how the Fermi level is smeared. Their plasma energy comes out about 1.2 eV (1.6 nearly perpendicular to the ab plane, 1.2 along b and 0.9 at 7° from a), which is too rough to count as a value, and the plasmon gets none either.", "Up to 8 eV, the mean ε₂ of the transitions between bands has a local peak of 20 at 4.7 eV. It is already over 1 at 0.3 eV, the lowest energy that is looked at, so no onset is given.", "At 633 nm, depending on the polarisation, the reflectance runs from 44 to 49%, a contrast of 5 points.", "The absorption of a small sphere of it in water has no strong, clear peak between 0.5 and 5 eV, but rises to 26 μm² per μm³ by 5 eV. The sphere's plasmon needs ε₁ near −3.5 and a small ε₂.", "From 4.76 eV to 5.91 eV, ε₁ is negative for one polarisation and positive for another. But to count as hyperbolic it has to be larger in size than ε₂ in both, and no such range is 0.05 eV wide. Within that stretch it comes nearest at 5.04 eV, where ε is −3.3 + 20i nearly perpendicular to the bc plane and 2.9 + 17i along b."]}, "run_times": {"this_property": ["r²SCAN single point with independent-particle optics (6 atoms, 756 k-points, 40 empty bands, k·p interpolation between the k-points): 14 min on 4 vCPUs (AMD EPYC)."]}}